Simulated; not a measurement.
{"formula": "Nb4Pt", "space_group": "C2/m", "property": "electric field gradients and quadrupole couplings", "method": {"name": "r²SCAN", "program": "dft", "known_error": "These runs use's own PAW data, which differ from the ground state's."}, "notes": ["The gradients are for atoms at rest. Vzz is the tensor's principal value of largest size. A coupling is the size of eQVzz/h, for the isotope's tabulated quadrupole moment Q (Stone, IAEA, INDC(NDS)-0833, 2021). A site's number counts its element's sites in the structure's order.", "Spin–orbit coupling is left out, which can move the gradients at and beside Pt. In our tests it moved some heavy elements' by next to nothing, and Bi's in Bi₂Se₃ by over half.", "We haven't compared a gradient at Pt with measurement, so the known error doesn't cover it."], "caution": "Some of these results are doubtful; see the notes after them.", "structure": {"cell": {"a": 13.403, "b": 4.663, "c": 2.778, "beta": 96.86}, "sites": [["Nb", "4i", 0.2033, 0, 0.812], ["Nb", "4i", 0.4024, 0, 0.5744], ["Pt", "2a", 0, 0, 0]], "relaxed_in": "r²SCAN", "starting_structure": "a calculated one from the Alexandria database"}, "values": {"sites": {"Nb1": {"Vzz_1e21_V_per_m2": 7.1, "asymmetry": 0.05, "isotope": "93Nb", "quadrupole_coupling_size_MHz": 54.9, "highest_NQR_line_MHz": 9.15}, "Nb2": {"Vzz_1e21_V_per_m2": -5.68, "asymmetry": 0.9, "isotope": "93Nb", "quadrupole_coupling_size_MHz": 43.9, "highest_NQR_line_MHz": 6.82}, "Pt": {"Vzz_1e21_V_per_m2": 3.04, "asymmetry": 0.66, "Vzz_axis": "along a"}}}, "ground_state": {"method": "r²SCAN", "program": "dft", "energy_above_hull_meV_per_atom": 127, "magnetic_order": "none"}, "notes_on_the_results": {"notes": ["By Löwdin's projections in the DFT code, Pt's d orbitals hold 8.81 electrons, and dxy + dx²−y² − (dxz + dyz)/2 − dz² is 0.00, with z along the axis of Vzz. These counts move charge from anions to cations, so they compare only between sites with like neighbours, and to about 0.03 electron. A positive imbalance makes Vzz more positive, but uneven p orbitals, which aren't counted, often outweigh it.", "The gradient at Pt is what is left of large parts that cancel.", "At Nb1 and Nb2, a coarser mesh of k-points may change the gradient by up to a quarter, or by 0.04 × 10²¹ V/m² where it is small.", "Where the asymmetry is near 1, Vzz's sign and axis say little."]}, "run_times": {"this_property": ["r²SCAN single point with electric field gradients (5 atoms, 4,752 k-points): 2.5 min on 4 vCPUs (Intel Xeon).", "r²SCAN single point with electric field gradients on a coarser k-mesh as a check (5 atoms, 2,304 k-points): 38 s on 4 vCPUs (Intel Xeon).", "r²SCAN single point (5 atoms, 1,080 k-points): 29 s on 4 vCPUs (AMD EPYC).", "Together these used 14 vCPU-minutes."]}}